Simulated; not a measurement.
{"formula": "Ti4SiN3", "space_group": "P6_3/mmc", "property": "band gap", "method": {"name": "HSE06, without phonons or spin–orbit coupling", "program": "dft", "known_error": "In our tests HSE06 closed several narrow gaps, of up to 0.3 eV, and an optical one of 0.75 eV. A zero can also be false where the real crystal has a lower symmetry."}, "notes": ["The calculation keeps the crystal's symmetry, so it could miss a gap that needs orbitals or charges to order, or atoms to pair."], "structure": {"cell": {"a": 2.99, "c": 22.506}, "sites": [["Ti", "4e", 0, 0, 0.1604], ["Ti", "4f", "1/3", "2/3", 0.0552], ["Si", "2c", "1/3", "2/3", 0.25], ["N", "2a", 0, 0, 0], ["N", "4f", "1/3", "2/3", 0.6088]], "relaxed_in": "r²SCAN", "starting_structure": "a calculated one from the Open Quantum Materials Database"}, "values": {"band_gap_eV": 0.0}, "ground_state": {"method": "r²SCAN", "program": "dft", "energy_above_hull_meV_per_atom": 32, "band_gap_eV": 0.0, "magnetic_order": "none"}, "run_times": {"this_property": ["HSE06 single point with band energies (16 atoms, 162 k-points, bands at 8 k-points): 3.0 min on 16 vCPUs (AMD EPYC).", "HSE06 single point (16 atoms, 162 k-points): 28 s on 16 vCPUs (AMD EPYC).", "Together these used 56 vCPU-minutes."]}}